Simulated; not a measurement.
{"formula": "Bi7O5F11", "space_group": "C2", "property": "relaxed structure and ground state", "method": {"name": "r²SCAN0", "program": "dft", "in_general": "The crystal is relaxed with density functional theory in a plane-wave PAW code, using r²SCAN0, a hybrid of r²SCAN with a quarter of exact exchange, with spin. DFT starts from a learned potential's guess (PET-MAD or PET-OMat) where that lies near the starting structure, and from the starting structure too where the guess goes far. A few collinear magnetic orders are tried wherever a moment survives, and the relaxation keeps the starting symmetry unless such an order lowers it. All this is at 0 K, for perfectly ordered crystals, without zero-point energy, spin–orbit coupling, a Hubbard U or long-range dispersion forces. Here r²SCAN relaxes each crystal first and searches its magnetic orders. r²SCAN0 then relaxes it again on a coarser k-mesh, and its energy is corrected to the usual mesh by the change that r²SCAN shows between the two. In HSE06, where we tested it, that leaves an error of about 2 meV per atom in an insulator, and up to 20 in a metal. Where both functionals give a crystal no moments and a gap of over 0.15 eV, and r²SCAN shows that the coarser mesh displaces its structure, that is corrected in the same way.", "caveats": ["Spin–orbit coupling, which is left out, may narrow this gap. In our tests on 266 insulators with bismuth, pooled over methods from PBE and r²SCAN to hybrids and G₀W₀, it took 0.45 eV off the gap in the median, and up to 1.7."]}, "values": {"volume_Å3_per_atom": 14.71, "density_g_per_cm3": 8.6, "formation_energy_eV_per_atom": -2.161, "band_gap_eV": 6.49, "least_direct_gap_eV": 6.49, "magnetic_order": "none"}, "structure": {"cell": {"a": 13.541, "b": 5.51, "c": 9.118, "beta": 95.89}, "sites": [["Bi", "2a", 0, 0, 0], ["Bi", "4c", 0.0687, 0.612, 0.7127], ["Bi", "4c", 0.1236, 0.0246, 0.4202], ["Bi", "4c", 0.1931, 0.5994, 0.1394], ["O", "2b", 0, 0.8133, 0.5], ["O", "4c", 0.0555, 0.8266, 0.2267], ["O", "4c", 0.1062, 0.7316, 0.9519], ["F", "2b", 0, 0.3064, 0.5], ["F", "4c", 0.0559, 0.337, 0.2159], ["F", "4c", 0.1407, 0.9735, 0.6929], ["F", "4c", 0.182, 0.2461, 0.9801], ["F", "4c", 0.1882, 0.6652, 0.4638], ["F", "4c", 0.2408, 0.9674, 0.2399]], "relaxed_in": "r²SCAN0", "starting_structure": "a measured one from the Crystallography Open Database", "before_relaxation": {"space_group": "C2", "cell": {"a": 13.524, "b": 5.529, "c": 9.189, "beta": 96.17}, "sites": [["Bi", "2a", 0, 0, 0], ["Bi", "4c", 0.0689, 0.6034, 0.7129], ["Bi", "4c", 0.1258, 0.0182, 0.4208], ["Bi", "4c", 0.1939, 0.5904, 0.1396], ["O", "2b", 0, 0.7394, 0.5], ["O", "4c", 0.076, 0.8084, 0.23], ["O", "4c", 0.101, 0.7234, 0.958], ["F", "2b", 0, 0.3204, 0.5], ["F", "4c", 0.053, 0.3134, 0.215], ["F", "4c", 0.141, 0.9934, 0.703], ["F", "4c", 0.181, 0.2354, 0.983], ["F", "4c", 0.195, 0.6744, 0.446], ["F", "4c", 0.245, 0.9864, 0.233]]}}, "measured": ["Measured at 293 K: a = 13.524 Å, b = 5.529 Å, c = 9.189 Å and β = 96.17° (European Journal of Solid State and Inorganic Chemistry 31, 943, 1994; COD 6000685). The relaxed volume is 0.9% smaller. In the measured cell, the relaxed fractional coordinates put the farthest atom 0.38 Å from its measured place. One F atom's nearest neighbours in the measured crystal include O at 2.32 Å, and in the relaxed one those two lie 2.79 Å apart."], "notes_on_the_results": {"notes": ["Relaxed Bi₇O₅F₁₁: space group C2, 23 atoms in the primitive cell, 14.71 Å³ per atom, 8.60 g/cm³", "Neighbours: Bi1 has 4 O (2 at 2.14 and 2 at 2.33 Å) and 4 F (2 at 2.75 and 2 at 2.83 Å). Bi2 has 3 O (1 at 2.17, 1 at 2.29 and 1 at 2.34 Å) and 5 F at 2.23 to 2.93 Å [1 more F at 3.40 Å]. Bi3 has 6 F at 2.18 to 2.77 Å and 2 O at 2.19 and 2.22 Å. Bi4 has 2 O at 2.10 and 2.45 Å and 5 F at 2.25 to 2.68 Å [1 more F at 2.99 Å]. O1 and O2 have 4 Bi at 2.17 to 2.45 Å. O3 has 3 Bi (1 at 2.10, 1 at 2.14 and 1 at 2.29 Å). F1 and F2 have 4 Bi at 2.41 to 2.75 Å. F3 and F6 have 3 Bi at 2.23 to 2.69 Å. F4 has 3 Bi (1 at 2.25, 1 at 2.42 and 1 at 2.83 Å, the nearest two 125° apart). F5 has 4 Bi (1 at 2.18 and 3 at 2.77 to 2.99 Å). The shortest Bi–Bi distance is 3.56 Å.", "DFT ends in this structure both from the starting structure and from a learned potential's guess. Those two relaxations were in r²SCAN, from whose result r²SCAN0 went on.", "Formation energy: −2.161 eV per atom, from rhombohedral Bi (space group R-3m), O₂ molecules and F₂ molecules.", "Magnetism: no moments.", "r²SCAN had relaxed the crystal to 14.89 Å³ per atom.", "Band gap (r²SCAN0): 6.49 eV, direct, at the zone-boundary point k = (1, 0, 0). Spin–orbit coupling, which is left out, may narrow this gap. In our tests on 266 insulators with bismuth, pooled over methods from PBE and r²SCAN to hybrids and G₀W₀, it took 0.45 eV off the gap in the median, and up to 1.7. On this structure r²SCAN's gap is 4.66 eV, and direct. Here k is in the reciprocal axes of the conventional cell."]}, "run_times": {"this_calculation": ["The learned potential PET-MAD, first guess at the structure, which DFT may not use (23 atoms): 12 s on 4 vCPUs (AMD EPYC).", "r²SCAN single point, 3 runs (23 atoms): from 7 s (12 k-points) to 36 s (30 k-points, spin-polarised) on 4 vCPUs (AMD EPYC), summing to 79 s.", "r²SCAN single point, 2 runs (23 atoms): 13 s (108 k-points) and 17 s (120 k-points) on 16 vCPUs (AMD EPYC).", "r²SCAN relaxation, 2 runs (23 atoms, 7 steps): 11 s (24 k-points) and 17 s (30 k-points) on 16 vCPUs (AMD EPYC).", "r²SCAN0 relaxation (23 atoms, 12 k-points, 6 steps): 1.9 min on 16 vCPUs (Intel Xeon).", "r²SCAN single point with band energies, 2 runs (23 atoms, 30 k-points): 10 s (bands at 57 k-points) and 17 s (bands at 79 k-points) on 16 vCPUs (AMD EPYC).", "r²SCAN0 single point with band energies (23 atoms, 24 k-points, bands at 6 k-points): 53 s on 16 vCPUs (AMD EPYC).", "Together these used 73 vCPU-minutes."]}}